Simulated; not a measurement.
{"formula": "VPt9In2", "space_group": "P4/mmm", "property": "magnetic ground state among collinear orders", "method": {"name": "r²SCAN", "program": "dft", "known_error": "On metals of V to Ni other than oxides and halides in our tests, it told rightly whether a magnet has a net moment or is an antiferromagnet in 82 of 96, made strong magnets' net moments 14% too large on average, and gave moments to 13 of 22 that have no magnetic order. Its competing phases and elements may have used any of our builds. Put on one zero, their energies agreed within 0.13 meV per atom in nine of ten, but about one magnetic run in fifty ended in another state."}, "notes": ["The moments are spins alone, and a site's is that within a sphere whose radius is about 0.4 of its atom's shortest bond.", "A label such as Pt1 counts that element's sites, in the structure's order.", "The values with spin–orbit coupling rest on a further run, with no atom moved and the spins started along c. All the others leave it out.", "Plain r²SCAN's moments in the antiferromagnetic metals that we tested were about right where the measured ones are large, but 1 to 2 μB too high where those are about 2 μB or less. Plain r²SCAN also gives moments, small or large, to many metals that have no magnetic order."], "caution": "Some of these results are doubtful; see the notes after them.", "values": {"magnetic_order": "antiferromagnetic", "kind_of_order_is_decided_in_this_method": false, "net_moment_μB_per_formula_unit": 0.0, "site_moments_μB": {"V": [1.31, -1.31], "Pt1": [0.1, -0.1], "Pt4": [0.05, -0.05]}, "with_spin_orbit": {"sizes_of_spin_moments_μB": {"V": 1.29}}, "without_it_on_the_same_k_points": {"sizes_of_spin_moments_μB": {"V": 1.28}}, "list_of_orders": [{"order": "parallel spins", "energy_meV_per_magnetic_atom": 0}, {"order": "the ground state's order (spins opposed in none of the V–V pairs at 3.97 Å and all at 11.94 Å)", "energy_meV_per_magnetic_atom": 0.4}, {"order": "spins opposed in all of the V–V pairs at 3.97 Å and none at 11.94 Å", "energy_meV_per_magnetic_atom": 18.9}, {"order": "spins opposed in all of the V–V pairs at 3.97 Å and half at 11.94 Å", "energy_meV_per_magnetic_atom": 19.8}]}, "structure": {"cell": {"a": 3.971, "c": 11.937}, "sites": [["V", "1a", 0, 0, 0], ["Pt", "1c", 0.5, 0.5, 0], ["Pt", "2e", 0, 0.5, 0.5], ["Pt", "2h", 0.5, 0.5, 0.3285], ["Pt", "4i", 0, 0.5, 0.1561], ["In", "2g", 0, 0, 0.3314]], "relaxed_in": "r²SCAN", "starting_structure": "a calculated one from the Alexandria database"}, "ground_state": {"method": "r²SCAN", "program": "dft", "energy_above_hull_meV_per_atom": 0}, "notes_on_the_results": {"notes": ["By their coarse meshes of k-points, the list's energies can be several meV off.", "The magnetic order is undecided, since the lowest states are too close to rank with confidence. One of them has a net moment of 0.9 μB per formula unit, and the values are for another. Spins are parallel out to 11.91 Å, and opposed in all of the V–V pairs at 11.94 Å and in none at 12.56 Å. The spins form alternating (001) layers, 11.9 Å apart.", "This is the lowest state found from eight collinear starts. The list's distances and energies, per V, are from rougher runs with fewer k-points, on the structure relaxed from parallel spins. With the full k-points, and relaxed only where that promised a gain, this state lies 1.9 meV per V below parallel spins. Relaxing this order promised next to no gain, so its structure is the one to which the parallel start relaxed. The list leaves out further states, from +22 up."]}}